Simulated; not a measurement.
{"formula": "Ba6Ca7", "space_group": "R-3m", "property": "Bader charges", "method": {"name": "r²SCAN, with Bader's analysis of the density", "program": "our DFT code", "known_error": "In our tests on over 100 crystals, our DFT code's and VASP's mean charges of an element differed by 0.01 e in the median, and by about 0.3 e at most, in perchlorates, where our DFT code's match a calculation with all the electrons."}, "notes": ["Sites are numbered by element in the order of the structure's list, and are given only where an element's atoms differ by 0.05 e or more.", "A Bader charge is not an oxidation state: in a salt it's usually smaller, and in an alloy it also counts how the atoms share the space.", "Our own script averages the atoms' charges, and gives any maximum of the density on a bond between two like atoms of a non-metal or metalloid to those atoms."], "caution": "Some of these results are doubtful; see the notes after them.", "structure": {"cell": {"a": 7.739, "c": 41.952}, "sites": [["Ba", "6c", 0, 0, 0.1678], ["Ba", "6c", 0, 0, 0.3495], ["Ba", "6c", 0, 0, 0.452], ["Ca", "3a", 0, 0, 0], ["Ca", "18h", 0.1668, 0.8332, 0.7417]], "relaxed_in": "r²SCAN", "starting_structure": "a calculated one from the Alexandria database"}, "values": {"mean_charges_e": null}, "ground_state": {"method": "r²SCAN", "program": "our DFT code", "energy_above_hull_meV_per_atom": 0, "magnetic_order": "ferromagnetic", "kind_of_order_is_decided_in_this_method": false}, "notes_on_the_results": {"notes": ["A run for this analysis departs from the ground state's: a moment differs by 0.22 μB. So one of the two isn't converged, or they are in different states. For that reason its figures, which follow, don't count as the crystal's values.", "Bader charges, in e, as each element's mean: Ba +0.57.", "The density has maxima away from the nuclei, whose 1.75 electrons per formula unit belong to no atom.", "Some are so faint that a small change of the density could remove them. Ca has −0.24 e with them and about −0.39 without, so its charge is not settled.", "Where an element's atoms differ, their charges by site are: Ba1 +0.59, Ba2 +0.84 and Ba3 +0.17 to +0.37.", "The atoms' regions have mean volumes, in Å³, of: Ba 52.1 and Ca 54.1. They leave out 5% of the cell, where the density is under 0.001 electrons per bohr³ or belongs to no atom.", "The remaining notes are on the crystal's structure and ground state.", "The magnetic order is undecided, since no other order was obtained on this structure. DFT often gives a metal weak moments that the real one lacks, so this one's may not be real.", "A distortion to a lower symmetry shifts atoms by up to 0.09 Å, which is averaged out in the structure that is given."]}, "run_times": {"this_property": ["Our DFT code, r²SCAN single point with Bader charges (13 atoms, 196 k-points, spin-polarised): 17 min on 16 vCPUs (AMD EPYC)."]}}